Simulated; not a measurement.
{"formula": "AgSbS2", "space_group": "C2/c", "property": "lattice thermal conductivity", "of": {"temperature_K": 300}, "method": {"name": "the phonons' Boltzmann equation with three-phonon, four-phonon and isotope scattering, and wave-like tunnelling between branches, on forces from r²SCAN", "program": "The DFT code, phono3py 4.13 and FourPhonon 1.3, with our own scripts for the force constants", "known_error": "In our test of r²SCAN near 300 K on 7 crystals with such strongly damped phonons, it was typically a factor of 1.4 from the measured value, and mostly too low."}, "notes": ["The conductivity is a mean over directions, for the perfect lattice as it is at 0 K, whether or not that survives to this temperature.", "The force constants were fitted to the forces in 86 randomly displaced supercells, with Born charges found by perturbation theory with r²SCAN.", "The strongest bonds set the cubic forces' share, which says little of a loosely held atom.", "The carriers' medians are weighted by the heat that each mode carries, and that of the free path needn't be the product of the other two. These medians follow whichever modes still carry the heat, so more scattering can raise them.", "Branches are counted from the lowest at each wavevector.", "The phonons' mesh has 550 wavevectors, and a listed mode's share of the heat is that of all its equivalent wavevectors together. The modes nearest Γ also stand for the longer waves that the mesh misses, so their shares, and those of the lowest frequencies, depend on the mesh. The four-phonon rates are sampled at random, so the lifetime and share of a mode that is scattered mostly that way can be far off.", "Tunnelling between branches is in the conductivity, and is left out of the shares of the heat and of the medians.", "An element's sites are numbered in the order in which the structure lists them.", "Wavevectors q are in the reciprocal axes of the conventional cell.", "The values leave out spin–orbit coupling.", "The remaining notes are on the crystal's structure and ground state.", "r²SCAN puts Cu's and Ag's filled d levels too high, so such a compound's gap is typically 0.6 to 1.1 eV too narrow, and can close."], "caution": "Some of these results are doubtful; see the notes after them.", "structure": {"cell": {"a": 12.797, "b": 4.626, "c": 13.273, "beta": 98.65}, "sites": [["Ag", "4a", 0, 0, 0], ["Ag", "4e", 0, 0.4914, 0.25], ["Sb", "8f", 0.2452, 0.0246, 0.8723], ["S", "8f", 0.1088, 0.3074, 0.4142], ["S", "8f", 0.1439, 0.1524, 0.699]], "relaxed_in": "r²SCAN", "starting_structure": "a calculated one from the Materials Project"}, "values": {"conductivity_W_per_m_K": 0.7, "conductivity_by_axis_W_per_m_K": {"a": 0.81, "b": 0.59, "c": 0.76}, "principal_conductivities_W_per_m_K": [0.5, 0.59, 0.99], "isotopically_pure_conductivity_W_per_m_K": 0.7, "conductivity_in_100_nm_grains_W_per_m_K": 0.57, "conductivity_by_axis_within_one_100_nm_grain_W_per_m_K": {"a": 0.65, "b": 0.47, "c": 0.64}, "frequency_below_which_heat_is_carried_in_100_nm_grains_cm-1": {"50%": 25, "90%": 104}, "percent_of_heat_by_the_lowest_three_branches_in_100_nm_grains": 57, "lattice_thermal_diffusivity_mm2_per_s": 0.43, "isochoric_heat_capacity_MJ_per_m3_K": 1.6, "heat_carriers": {"median_free_path_nm": 21, "median_speed_km_per_s": 1.3, "median_lifetime_ps": 14, "percent_of_heat_capacity_that_carries_half_the_heat": 0.49}, "frequency_below_which_heat_is_carried_cm-1": {"50%": 21, "90%": 88}, "percent_of_heat_by_frequency_cm-1": {"0 to 20": 46, "20 to 40": 30, "40 to 60": 8, "60 to 80": 5, "80 to 100": 3, "100 to 120": 2, "120 to 140": 0, "140 to 160": 0, "160 to 180": 1, "180 to 200": 1, "over 200": 5}, "percent_of_heat_by_branch": {"1": 20, "2": 28, "3": 19, "4": 5, "5": 4, "6": 1, "7 to 48": 24}, "modes_that_carry_the_most_heat": [{"branch": 3, "at": "q = (1/5, 0, 0)", "equivalent_wavevectors": 2, "frequency_cm-1": 16, "speed_km_per_s": 3.0, "lifetime_ps": 32, "percent_of_heat": 3.3}, {"branch": 2, "at": "q = (1/5, 0, 0)", "equivalent_wavevectors": 2, "frequency_cm-1": 9, "speed_km_per_s": 1.7, "lifetime_ps": 87, "percent_of_heat": 3.0}, {"branch": 2, "at": "q = (0, 1/11, 0)", "equivalent_wavevectors": 2, "frequency_cm-1": 12, "speed_km_per_s": 1.7, "lifetime_ps": 58, "percent_of_heat": 2.7}, {"branch": 2, "at": "q = (0, 1/11, 1/5)", "equivalent_wavevectors": 4, "frequency_cm-1": 13, "speed_km_per_s": 1.7, "lifetime_ps": 39, "percent_of_heat": 2.6}, {"branch": 3, "at": "q = (1/5, 1/11, 0)", "equivalent_wavevectors": 4, "frequency_cm-1": 23, "speed_km_per_s": 2.6, "lifetime_ps": 16, "percent_of_heat": 2.5}, {"branch": 3, "at": "q = (0, 0, 1/5)", "equivalent_wavevectors": 2, "frequency_cm-1": 16, "speed_km_per_s": 3.0, "lifetime_ps": 24, "percent_of_heat": 2.4}, {"branch": 3, "at": "q = (0, 1/11, 0)", "equivalent_wavevectors": 2, "frequency_cm-1": 15, "speed_km_per_s": 2.1, "lifetime_ps": 33, "percent_of_heat": 2.4}, {"branch": 3, "at": "q = (0, 1/11, 1/5)", "equivalent_wavevectors": 4, "frequency_cm-1": 21, "speed_km_per_s": 2.4, "lifetime_ps": 14, "percent_of_heat": 1.8}], "heat_capacity_weighted_anharmonic_linewidth_percent_of_frequency": 4.2, "that_linewidth_without_four_phonon_scattering_percent": 2.5, "cubic_forces_at_classical_thermal_displacements_percent_of_harmonic": 22, "four_phonon_percent_of_heat_carrying_phonons_scattering": 22, "tunnelling_percent_of_conductivity": 22}, "measured": ["Measured on AgSbS2 (alloy, Fm-3m): thermal conductivity 0.4 W/(m K) (300 K).", "Measured on AgSbS2 (phase not stated): thermal conductivity 0.5 W/(m K) (298 K)."], "ground_state": {"method": "r²SCAN", "program": "dft", "energy_above_hull_meV_per_atom": 0, "magnetic_order": "none"}, "notes_on_the_results": {"notes": ["The direction of the lowest principal value lies 38° from the normal to a and b.", "The conductivity would be 29% higher without four-phonon scattering, and unchanged in the relaxation-time approximation.", "Our own correction for the longest sound waves, which phono3py's mesh samples poorly, gives 12% of the conductivity.", "The grains' walls are taken to scatter every phonon. The conductivity in grains includes 0.15 W/(m K) of tunnelling, which was calculated again with the walls' scattering added to the modes' widths. The values by axis within one grain include tunnelling.", "Tunnelling isn't calculated again for the mean values without four-phonon scattering and with one isotope of each element, but is held at 0.15 W/(m K).", "By the fitted force constants, the lowest optical mode at Γ is 29 cm⁻¹, moving the atoms mostly along b, with 55% of its kinetic energy on Ag (55% on Ag2), 29% on Sb and 15% on S (10% on S2); and the lowest mode of the waves that double the cell, at q = (0, 0, 1/2), is 15 cm⁻¹, with 43% of its kinetic energy on Sb, 33% on Ag (19% on Ag2 and 14% on Ag1) and 23% on S (12% on S2 and 11% on S1). Under 40 cm⁻¹ the fit can be off by tens of cm⁻¹, and can hide a weak instability. A mode can be low because its atoms are heavy, so these shares needn't show which atom is held most loosely.", "At 300 K its phonons are strongly damped. Heat then also shifts their frequencies, which is left out, and can change the value by a third or more.", "A separate calculation of its harmonic spectrum, by frozen waves, found no imaginary mode at its own wavevectors.", "The remaining notes are on the crystal's structure and ground state.", "The crystal's relaxation began in space group Cc with 16 atoms in the primitive cell, and ended within 0.03 Å of the higher symmetry of space group C2/c.", "Learned potentials relaxed some other structures of this formula and put them higher, and DFT didn't calculate them, so one may still be lower."]}, "run_times": {"this_property": ["Drawing of randomly displaced supercells: 2 s on 4 vCPUs (AMD EPYC).", "r²SCAN single point, 88 runs: from 11 s (48 atoms, 2×2×2 k-mesh) to 39 s (80 atoms, 2×2×2 k-mesh) on 16 vCPUs, summing to 31 min.", "r²SCAN single point, 2 runs (48 atoms, 4 k-points): 36 to 39 s each on 4 vCPUs (AMD EPYC).", "r²SCAN DFPT permittivity and Born charges with their ground state (16 atoms, 40 k-points, further k-points of its own for the field's response): 44 s on 16 vCPUs (AMD EPYC).", "phono3py and FourPhonon, phonon Boltzmann transport with three-phonon scattering and randomly sampled four-phonon processes, after a fit of force constants to given forces (16 atoms, 550 three-phonon q-points): 6.3 min on 16 vCPUs (AMD EPYC).", "Together these used 10 vCPU-hours."]}}